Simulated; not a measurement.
{"formula": "Ca6Co3ScO12", "space_group": "C2", "property": "band gap", "method": {"name": "HSE06, without phonons or spin–orbit coupling", "program": "dft", "known_error": "In our tests on 44 magnetic insulators of 3d metals, HSE06 missed the measured gap, mostly an edge of absorption, by 0.7 eV on average, and was usually too wide."}, "notes": ["Whether the gap is direct is judged in the zone of the magnetic cell, which is twice as large as the crystal's primitive cell and folds its bands.", "Excitations within a partly filled d shell can absorb light far below this gap.", "The remaining notes are on the crystal's structure and ground state.", "r²SCAN+U can choose the wrong magnetic order, or give one to a crystal that really has none.", "With a U, an order of the d orbitals can distort a crystal far more than it really does."], "caution": "The crystal's structure or ground state is in some doubt; see the notes after the results.", "values": {"band_gap_eV": 2.75, "gap_type": "direct", "least_direct_gap_eV": 2.75, "sizes_of_the_largest_moments_within_atomic_spheres_μB": {"Co": 3.03, "O": 0.14}}, "structure": {"cell": {"a": 8.721, "b": 9.086, "c": 6.317, "beta": 93.45}, "sites": [["Ca", "2a", 0, 0, 0], ["Ca", "2b", 0, 0.7608, 0.5], ["Ca", "4c", 0.1817, 0.4484, 0.6335], ["Ca", "4c", 0.1831, 0.3184, 0.1308], ["Co", "2a", 0, 0.6377, 0], ["Co", "4c", 0.2482, 0.6312, 0.2496], ["Sc", "2b", 0, 0.1312, 0.5], ["O", "4c", 0.0611, 0.2318, 0.7944], ["O", "4c", 0.0612, 0.5308, 0.2919], ["O", "4c", 0.1239, 0.7959, 0.1597], ["O", "4c", 0.1262, 0.9646, 0.6631], ["O", "4c", 0.2194, 0.5678, 0.9614], ["O", "4c", 0.2271, 0.1971, 0.4596]], "relaxed_in": "r²SCAN+U (U = 2.3 eV on Co)", "starting_structure": "a calculated one from the Materials Project"}, "ground_state": {"method": "r²SCAN+U", "program": "dft", "energy_above_hull_meV_per_atom": 17, "band_gap_eV": 1.62, "magnetic_order": "antiferromagnetic", "kind_of_order_is_decided_in_this_method": false}, "notes_on_the_results": {"notes": ["The remaining notes are on the crystal's structure and ground state.", "The crystal's relaxation began in space group R32 with 22 atoms in the primitive cell, and didn't keep that symmetry."]}, "run_times": {"this_property": ["HSE06 single point with band energies (44 atoms, 16 k-points, bands at 7 k-points, spin-polarised): 4.4 min on 32 vCPUs (Intel Xeon)."]}}